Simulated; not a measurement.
{"formula": "Na2AgSb", "space_group": "Cmcm", "property": "Seebeck coefficient against doping and temperature", "of": {"carriers": "electrons"}, "method": {"name": "Boltzmann equation at a constant relaxation time, on HSE06's bands with spin–orbit coupling, as our own script fitted them to its levels and r²SCAN's", "program": "The DFT code and BoltzTraP2 26.3.1", "known_error": "In our tests on 16 doped crystals with gaps under 1 eV in r²SCAN, it missed 66 measured coefficients by 20 μV/K in the median, and nine in ten by under 70."}, "notes": ["BoltzTraP2 interpolated the bands from 385 k-points that symmetry leaves distinct, and misses further points near the edges by about 1 meV.", "Each mass is that of one parabolic band with as many electrons and the same conductivity or Seebeck coefficient. Those are of the electrons alone, and count the undoped crystal's own among them.", "The values without an axis are for grains of all orientations side by side.", "While one sign of carrier conducts, the coefficient depends on how the relaxation time changes with energy, and not on its length. The second set of values has scattering in proportion to the density of states, which in doped crystals missed measurements by more, nearly always falling short, and sometimes had the wrong sign.", "The highest power factor is sought among the dopings of 10¹⁷ to 10²¹ per cm³ that give the coefficient the carriers' own sign, and leave the Fermi level within 0.5 eV of the gap.", "Doping only moves the Fermi level in the static crystal's bands, which is crude at 10²¹ per cm³. Phonon drag and polarons are left out, and whether the crystal can be so doped or so heated isn't calculated.", "The remaining notes are on the crystal's structure and ground state.", "Without spin–orbit coupling, a narrow gap in r²SCAN+rVV10 of a compound of Sb, Te, Hg or Tl can be too wide as well as too narrow."], "caution": "Some of these results are doubtful; see the notes after them.", "structure": {"cell": {"a": 9.162, "b": 7.866, "c": 5.701}, "sites": [["Na", "8g", 0.1776, 0.3509, 0.25], ["Ag", "4a", 0, 0, 0], ["Sb", "4c", 0, 0.7084, 0.25]], "relaxed_in": "r²SCAN+rVV10", "starting_structure": "a measured one from the Crystallography Open Database"}, "values": {"net_doping_per_cm3": [1e+18, 1e+19, 1e+20, 1e+21], "seebeck_coefficient_microvolt_per_K": {"300 K": [-459, -271, -109, -28], "600 K": [-562, -366, -180, -56], "900 K": [-596, -420, -228, -82]}, "seebeck_coefficient_with_scattering_by_density_of_states_microvolt_per_K": {"300 K": [-361, -191, -73, -4], "600 K": [-489, -297, -129, -16], "900 K": [-534, -353, -169, -32]}, "seebeck_coefficient_by_axis_microvolt_per_K": {"a": {"300 K": [-463, -274, -110, -19], "600 K": [-563, -366, -179, -42], "900 K": [-584, -416, -224, -70]}, "b": {"300 K": [-441, -257, -102, -23], "600 K": [-549, -353, -170, -46], "900 K": [-590, -406, -216, -71]}, "c": {"300 K": [-472, -282, -113, -32], "600 K": [-572, -375, -187, -64], "900 K": [-604, -430, -238, -91]}}, "conductivity_over_relaxation_time_1e18_per_ohm_m_s": {"300 K": [0.063, 0.64, 7.3, 69], "600 K": [0.07, 0.7, 7.3, 68], "900 K": [0.074, 0.72, 7.3, 66]}, "conductivity_over_relaxation_time_by_axis_1e18_per_ohm_m_s": {"a": {"300 K": [0.035, 0.35, 4.1, 36], "600 K": [0.039, 0.4, 4.2, 35], "900 K": [0.042, 0.4, 4.1, 33]}, "b": {"300 K": [0.074, 0.72, 7.4, 58], "600 K": [0.072, 0.72, 7.2, 56], "900 K": [0.072, 0.7, 6.8, 54]}, "c": {"300 K": [0.082, 0.84, 10, 110], "600 K": [0.098, 0.99, 11, 110], "900 K": [0.11, 1.1, 11, 110]}}, "undoped_seebeck_coefficient_microvolt_per_K": {"600 K": -211, "900 K": -215}, "undoped_seebeck_coefficient_with_scattering_by_density_of_states_microvolt_per_K": {"600 K": -186, "900 K": -308}, "undoped_seebeck_coefficient_by_axis_microvolt_per_K": {"a": {"600 K": 147, "900 K": -91}, "b": {"600 K": -724, "900 K": -363}, "c": {"600 K": -149, "900 K": -188}}, "undoped_conductivity_over_relaxation_time_1e18_per_ohm_m_s": {"600 K": 0.0003, "900 K": 0.017}, "undoped_conductivity_over_relaxation_time_by_axis_1e18_per_ohm_m_s": {"a": {"600 K": 0.00024, "900 K": 0.011}, "b": {"600 K": 0.00022, "900 K": 0.014}, "c": {"600 K": 0.00044, "900 K": 0.026}}, "undoped_carriers_of_each_sign_per_cm3": {"600 K": 2600000000000000.0, "900 K": 1.6e+17}, "fermi_level_above_the_conduction_band_bottom_eV": {"300 K": [-0.06, 0.01, 0.11, 0.43], "600 K": [-0.18, -0.06, 0.09, 0.42], "900 K": [-0.33, -0.15, 0.05, 0.4]}, "conductivity_mass_in_electron_masses": {"300 K": [0.44, 0.44, 0.39, 0.41], "600 K": [0.4, 0.4, 0.38, 0.41], "900 K": [0.39, 0.39, 0.39, 0.43]}, "seebeck_mass_in_electron_masses": {"300 K": [0.76, 0.81, 0.86, 0.92], "600 K": [0.85, 0.86, 0.86, 0.94], "900 K": [0.87, 0.87, 0.88, 0.95]}, "highest_power_factor_over_relaxation_time_1e10_W_per_m_K2_s": {"300 K": 8.6, "600 K": 26, "900 K": 48}, "doping_at_that_power_factor_per_cm3": {"300 K": 1e+20, "600 K": 2e+20, "900 K": 4e+20}, "seebeck_coefficient_at_that_power_factor_microvolt_per_K": {"300 K": -111, "600 K": -124, "900 K": -127}, "gap_of_these_bands_eV": 0.99}, "ground_state": {"method": "r²SCAN+rVV10", "program": "dft", "energy_above_hull_meV_per_atom": 0, "magnetic_order": "none"}, "notes_on_the_results": {"notes": ["The bands are r²SCAN's, corrected by a fit to HSE06's own levels at 50 k-points. Near the edges the fit misses a point that is left out of it by about 10 meV, on average.", "The bands have a gap of 0.99 eV, against a gap of 0.82 eV in r²SCAN with spin–orbit coupling. HSE06 was made self-consistent on a thin k-mesh, which can widen a narrow gap by about 0.05 eV.", "Within 0.3 eV of their bottom, the conduction bands have minima at Γ (one valley), at Γ (one valley, 0.05 eV higher) and at the zone-boundary point k = (1, 0, 0) (one valley, 0.11 eV higher). Here k is in the reciprocal axes of the conventional cell. Valleys with a barrier of under 15 meV between them count as one.", "The undoped crystal's own electrons and holes change the coefficient by 10 μV/K or more up to 10¹⁸ per cm³ at 900 K, and the second set's often at heavier doping and lower temperature too. Those values hang on the gap, and on giving electrons and holes the same relaxation time.", "The undoped values hang on the gap, and the coefficient above all on the assumption that electrons and holes have the same relaxation time. At 600 K they hold only for a perfect crystal, since a real one's defects can outnumber so few carriers. At 300 K the gap is too wide for the sums to give them.", "The remaining notes are on the crystal's structure and ground state.", "Learned potentials relaxed some other structures of this formula and put them higher, and DFT didn't calculate them, so one may still be lower."]}, "run_times": {"this_property": ["r²SCAN single point, 2 runs (8 atoms): 4 s (48 k-points) and 9 s (180 k-points) on 4 vCPUs (AMD EPYC).", "r²SCAN single point with band energies, 2 runs (8 atoms, 120 k-points): 14 s (bands at 53 k-points) and 17 s (bands at 118 k-points) on 4 vCPUs (AMD EPYC).", "r²SCAN+SOC single point with band energies, 10 runs (8 atoms, 96 k-points): from 8 s (bands at 8 k-points) to 24 s (bands at 81 k-points) on 16 vCPUs, summing to 2.4 min.", "Gaussian-process model of a hybrid's correction to the bands, 4 runs: 1 to 2 s each on 4 vCPUs, summing to 6 s.", "HSE06+SOC single point with band energies, 3 runs (8 atoms, 3×3×3 k-mesh, light settings): from 88 s (bands at 18 k-points) to 1.8 min (bands at 12 k-points) on 16 vCPUs (Intel Xeon), summing to 5.0 min.", "BoltzTraP2, band interpolation and Boltzmann transport (8 atoms, 7 bands, 385 irreducible k-points): 13 s on 4 vCPUs (AMD EPYC).", "BoltzTraP2, band interpolation and search for valleys (8 atoms, 7 bands, 385 irreducible k-points): 8 s on 4 vCPUs (Intel Xeon).", "Together these used 2.1 vCPU-hours."]}}